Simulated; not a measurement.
{"title": "Selective deposition: a molecule's loss from a full layer of aniline on hydroxylated monoclinic ZrO₂(-111), with 4.5 bridging OH per nm², by H₂ [hydrogen]", "notation": "A star marks what is bound to the surface. Where an atom or a bond is called the face's, it may be the layer's.", "scope": "Only a few sorts of loss were searched, and “the by-product” is whatever leaves the layer. No other isomer of what leaves was searched.", "series": [{"series": "Selective deposition: a molecule's loss from a layer of aniline on each surface, by H₂ [hydrogen]", "what_changes": "the surface"}, {"series": "Selective deposition: a molecule's loss from a layer of each inhibitor on hydroxylated monoclinic ZrO₂(-111), with 4.5 bridging OH per nm², by H₂ [hydrogen]", "what_changes": "the inhibitor"}, {"series": "Selective deposition: a molecule's loss from a layer of aniline on hydroxylated monoclinic ZrO₂(-111), with 4.5 bridging OH per nm², by each co-reactant", "what_changes": "the co-reactant"}], "method": {"slab": "The slab was cut from the bulk crystal, with 3 trilayers, of which the lowest is held. Water was split on it, at places that were sought with the learned potential PET-MAD and ranked in r²SCAN+rVV10. Its back has the same ending, which is held too. It carries a layer of C₆H₆N from aniline, held by N–Zr bonds, in place of some of the face's OH (aniline + OH* → C₆H₆N* + H₂O), with 3 in the cell, or 2.3 per nm². Learned potentials proposed that packing, and it's full by our own criterion. For each sort of loss up to three molecules were tried, from the half that the potential finds better held (or the nearest pairs, for a disulfide), and the easiest is given. A weaker one may go sooner, and the last ones later. For this record DFT relaxed all but the 45 held atoms of the slab's 159 (Zr₃₆C₁₈H₂₇N₃O₇₅), in a periodic cell of 11.97 by 12.18 Å at 114° (1.33 nm²) that is 30 Å high.", "dft": "Plane-wave PAW DFT, with a cutoff of 540 eV (around which the plane waves fade out), the Γ point alone, Gaussian smearing of 0.01 eV and a dipole correction. Each gas is one molecule in a box, at the same cutoff. Structures were converged on r²SCAN+rVV10's own forces, to 0.03 eV/Å unless a doubt says otherwise, by our optimiser, in which a learned potential only chooses the next point. Each energy is then a single point with a search for lower electronic states, magnetic ones included. The values in HSE06-D3(BJ), optB88-vdW, rev-vdW-DF2 and ωB97M-V are such single points on r²SCAN+rVV10's structures, and not those methods' own minima or saddles.", "search_for_poses": "The bound state is the lowest unreacted one that the searches for reactions met, so only places near the reacting sites were tried.", "search_for_reactions": "The sorts of reaction were chosen by rule, from the molecule's groups and the face's sites. Each was searched with the potential PET-MAD (PET-MAD-S 1.6, learned from r²SCAN without spin), with D3(BJ) added, from many docked starts at a few sites of each kind, by climbing from half-made bonds and by driving them. DFT followed the likeliest paths of the likeliest sorts, going by their tops and by how firmly their products are held. A product is its own path's, and a lower one may lie at another site. A saddle has a negative curvature in DFT, and was followed down on both sides. No barrier was searched for between the gas, the bound state and a path's own start. A lower path, or another reaction altogether, may exist.", "warnings": "The optimiser's points go through the program's interface for dynamics, which can warn of a trajectory's energy whenever the search jumps to an unrelated structure. A real change of electronic state at a given structure shows against its single point, and is then listed as a doubt.", "states": "All of these are r²SCAN+rVV10's, unless a key names another method. An atom's number is its place in the cell, and a bonded neighbour is any atom within about 1.3 times the sum of the covalent radii, which at a saddle can be a mere contact. Energies count from the surface before the step, with any arriving gas far away. An imaginary wavenumber is from DFT's curvature along a direction that the optimiser's model gave, so its size is a lower limit. A slab's gap and edges are those of the whole thin slab at its k-points, surface states and underside included, so they aren't the material's own. Where a molecule has no bound empty level, its LUMO is a state of its box. The dipole is the whole cell's, and is positive where its positive end is on top. Lists of vibrations hold the other atoms still, and so can give a smaller imaginary one. Positions are those of the molecule and the atoms that hold it, with the vacuum along +z."}, "known_errors": ["This method's transition states missed our check against measurements: r²SCAN+rVV10 put 18 of 19, mostly of small molecules on silicon and metals, lower against the gas than experiments do, and was off by 0.38 eV on average (76% of their mean size, or 3.7 decades in a rate at 250 °C), and rev-vdW-DF2 by 0.30 eV (59%). A second check judged r²SCAN+rVV10's mean errors by pass marks that we fixed beforehand. Its measurements are mostly of small molecules, and its desorptions mostly of weakly bound ones, near 200 K. The 55 free-energy barriers to desorption from metals were 22% off, mostly too high, which passes, but is no better than guessing one value for all (rev-vdW-DF2 was 30% off, mostly too low, and misses). Without Au and Ag r²SCAN+rVV10's error is 32%, which would miss. The 31 on bare oxides and graphite were 18% off, which passes (rev-vdW-DF2 was 29% off, and misses). The 20 prefactors of desorption were 1.5 decades off, mostly too high, which only just passes, but is no better than guessing one value for all. The 16 free-energy barriers to a first reaction on metals were 26% off, mostly too low, which misses (rev-vdW-DF2 was 26% off, mostly too low, and misses). The 14 free-energy barriers to a layer's decomposition on metals were 51% off, mostly too high, which misses, and is no better than guessing one value for all (rev-vdW-DF2 was 50% off, and misses). The worst was four times too high, in a perfect layer that left its fragments no free site, and 3 more layers gave no value. The 10 chances that a precursor reacts at a collision were 4.2 decades off, too high in 8, which misses, and is no better than guessing one value for all (rev-vdW-DF2 was 4.0 decades off, too high in 8, and misses). About half of those references are our estimates from the dose that saturates a face, whereas the calculation is for its best site. The 12 chances that H₂ or CH₄ reacts at a collision with a metal were 1.6 decades off, too high in 12, which passes (rev-vdW-DF2 was 1.0 decades off, too high in 10, and passes). The 43 full layers' densities were 27% off, which misses. On metals the outcome was right for 42 of 43 molecules that react on heating, and 18 of 27 that leave whole, which misses. Another 5 of its slowest cases hadn't ended. No rate was checked for a precursor of Mo, Ru or Hf, on a native oxide, or for any precursor on a layer.", "Outside the rates, energies are electronic ones, extrapolated to no smearing, with no zero-point, thermal or entropy terms and no spin–orbit coupling. They hold for this slab and coverage, and the slab's size wasn't varied for this case.", "The layer is one small, perfect patch, and its neighbours' rearranging adds noise to every energy. A molecule beside a gap, a step or an earlier loss may go much sooner. One that has made further bonds to the face or to its neighbours, which this layer leaves out, may go much later.", "These are calculated steps on ideal slabs, and no forecast of whether or where a film grows, even where the methods agree. A rule that we built on such steps called 22 of 50 published cases of selective deposition rightly (44%), where always saying “no selectivity” gets 25."], "binding": {"value": {"quantity": "adsorption energy, which is negative where it binds. With its sign turned it's the barrier to desorption, if none lies in the way of adsorption", "eV": {"r²SCAN+rVV10": -0.08, "HSE06-D3(BJ)": -0.11, "optB88-vdW": -0.11, "rev-vdW-DF2": -0.08, "ωB97M-V": -0.1}, "agreement": "The slab's 5 methods with dispersion agree on the sign, and span 0.03 eV, about a value near zero."}, "held_by": "no bond or hydrogen bond, going by distances", "shortest_distances_Å": {"its H to the face's H": 2.31}, "states": {"the surface alone": {"bonded_neighbours_Å": {"H120": "O117 0.97"}, "bader_charges_e": {"H120": 0.58}, "gap_eV": {"r²SCAN+rVV10": 2.84, "HSE06-D3(BJ)": 3.6}, "band_edges_from_the_vacuum_eV": {"r²SCAN+rVV10": {"highest_filled": -5.13, "lowest_empty": -2.29}, "HSE06-D3(BJ)": {"highest_filled": -5.51, "lowest_empty": -1.91}}, "dipole_e_Å": -0.15}, "the free molecule": {"bonded_neighbours_Å": {"H160": "H161 0.74", "H161": "H160 0.74"}, "bader_charges_e": {"H160": 0.0, "H161": 0.0}, "homo_lumo_gap_eV": {"r²SCAN+rVV10": 10.91, "HSE06-D3(BJ)": 11.49}}, "the bound molecule": {"bonded_neighbours_Å": {"H120": "O117 0.96", "H160": "H161 0.75", "H161": "H160 0.75"}, "bader_charges_e": {"H120": 0.58, "H160": -0.01, "H161": 0.01, "sum over the atoms from the gas": 0.0}, "gap_eV": {"r²SCAN+rVV10": 2.84, "HSE06-D3(BJ)": 3.6}, "dipole_e_Å": -0.14}}, "vibrations": {"method": "r²SCAN+rVV10, harmonic, with imaginary wavenumbers written as negative", "moving_atoms": "H2", "zero_point_energy_less_the_reactants_eV": 0.06, "wavenumbers_per_cm": [4367, 355, 271, 160, 145, 102]}, "positions_Å": "O117 0.41 2.67 15.72; H120 0.93 3.24 16.29; H160 0.92 3.47 18.64; H161 1.10 4.16 18.41"}, "reactions": [{"sort": "the group's replacement by the co-reactant", "equation": "C₆H₆N* + H₂ → aniline + H* (path 1 of 2)", "reacting_bonds": {"where_the_path's_search_began": "at a Zr atom bonded to one N and six O, for the first molecule that was tried", "bonds_to_form": ["H161–N147", "H160–Zr97"], "bonds_to_break": ["H160–H161"], "bonds_free_to_break_or_stay": ["N147–Zr97", "C149–Zr101"]}, "outcome": "One saddle was found on the path.", "values": [{"quantity": "barrier, from the bound molecule to the highest saddle", "eV": {"r²SCAN+rVV10": 1.07, "HSE06-D3(BJ)": 1.06, "optB88-vdW": 1.18, "rev-vdW-DF2": 1.12, "ωB97M-V": 1.18}, "agreement": "The slab's 5 methods with dispersion span 0.12 eV, or 11% of r²SCAN+rVV10's value."}, {"quantity": "energy of the highest saddle, from the reactants apart", "eV": {"r²SCAN+rVV10": 0.99, "HSE06-D3(BJ)": 0.95, "optB88-vdW": 1.07, "rev-vdW-DF2": 1.03, "ωB97M-V": 1.08}, "agreement": "The slab's 5 methods with dispersion agree on the sign, and span 0.13 eV, or 13% of r²SCAN+rVV10's value."}, {"quantity": "reaction energy with all the products on the surface, from the reactants apart", "eV": {"r²SCAN+rVV10": 0.97, "HSE06-D3(BJ)": 0.87, "optB88-vdW": 1.01, "rev-vdW-DF2": 1.0, "ωB97M-V": 0.95}, "agreement": "The slab's 5 methods with dispersion agree on the sign, and span 0.14 eV, or 14% of r²SCAN+rVV10's value."}, {"quantity": "reaction energy with the by-product in the gas, from the reactants apart", "eV": {"r²SCAN+rVV10": 1.67, "HSE06-D3(BJ)": 1.73, "optB88-vdW": 1.78, "rev-vdW-DF2": 1.54, "ωB97M-V": 1.69}, "agreement": "The slab's 5 methods with dispersion agree on the sign, and span 0.24 eV, or 14% of r²SCAN+rVV10's value."}, {"quantity": "desorption energy of the by-product, which includes the surface's relaxation afterwards, with no barrier searched for", "eV": {"r²SCAN+rVV10": 0.71, "HSE06-D3(BJ)": 0.86, "optB88-vdW": 0.77, "rev-vdW-DF2": 0.54, "ωB97M-V": 0.74}, "agreement": "The slab's 5 methods with dispersion agree on the sign, and span 0.32 eV, or 45% of r²SCAN+rVV10's value."}], "states": [{"state": "the path's start", "is": "a minimum", "energy_eV": -0.07, "lengths_Å": {"H161–N147": 3.25, "H160–Zr97": 4.2, "H160–H161": 0.74, "N147–Zr97": 2.19, "C149–Zr101": 2.91}, "bonded_neighbours_Å": {"Zr97": "O110 2.05, O89 2.16, O95 2.18, O86 2.19, O107 2.19, O77 2.34, N147 2.19", "Zr101": "O80 2.02, O95 2.08, O106 2.14, O112 2.16, O110 2.20, O90 2.25", "N147": "H154 1.01, C148 1.37, Zr97 2.19", "C149": "H155 1.08, C150 1.39, C148 1.41", "H160": "H161 0.74", "H161": "H160 0.74"}, "bader_charges_e": {"Zr97": 2.65, "Zr101": 2.64, "N147": -1.29, "C149": -0.12, "H160": 0.02, "H161": -0.02, "sum over the atoms from the gas": 0.0}, "gap_eV": {"r²SCAN+rVV10": 2.84, "HSE06-D3(BJ)": 3.6}, "dipole_e_Å": -0.14}, {"state": "the saddle", "is": "a saddle", "energy_eV": 0.99, "lengths_Å": {"H161–N147": 1.19, "H160–Zr97": 2.01, "H160–H161": 1.12, "N147–Zr97": 2.53, "C149–Zr101": 3.04}, "angles_deg": {"H160–H161–N147": 159, "Zr97–N147–H161": 59, "H161–H160–Zr97": 83, "N147–Zr97–H160": 59}, "imaginary_wavenumber_per_cm": 549, "bonded_neighbours_Å": {"Zr97": "H160 2.01, H161 2.18, O110 2.05, O89 2.15, O95 2.20, O107 2.21, O86 2.24, O77 2.32, N147 2.53", "Zr101": "O80 2.01, O95 2.08, O106 2.15, O112 2.16, O110 2.18, O90 2.24", "N147": "H154 1.01, H161 1.19, C148 1.38, Zr97 2.53", "C149": "H155 1.08, C150 1.39, C148 1.41", "H160": "Zr97 2.01", "H161": "N147 1.19, Zr97 2.18"}, "bader_charges_e": {"Zr97": 2.59, "Zr101": 2.64, "N147": -1.25, "C149": -0.1, "H160": -0.44, "H161": 0.38}, "gap_eV": {"r²SCAN+rVV10": 2.86, "HSE06-D3(BJ)": 3.63}, "dipole_e_Å": -0.05}, {"state": "the path's end", "is": "a minimum", "energy_eV": 0.97, "lengths_Å": {"H161–N147": 1.06, "H160–Zr97": 1.93, "H160–H161": 1.41, "N147–Zr97": 2.82, "C149–Zr101": 3.12}, "bonded_neighbours_Å": {"Zr97": "H160 1.93, O110 2.07, O89 2.14, O95 2.19, O107 2.20, O86 2.24, O77 2.33, N147 2.82", "Zr101": "O80 2.01, O95 2.09, O112 2.15, O106 2.15, O110 2.16, O90 2.25", "N147": "H154 1.01, H161 1.06, C148 1.39, Zr97 2.82", "C149": "H155 1.09, C150 1.39, C148 1.41", "H160": "Zr97 1.93", "H161": "N147 1.06"}, "bader_charges_e": {"Zr97": 2.57, "Zr101": 2.64, "N147": -1.23, "C149": -0.09, "H160": -0.51, "H161": 0.43}, "gap_eV": {"r²SCAN+rVV10": 2.86, "HSE06-D3(BJ)": 3.63}, "dipole_e_Å": -0.03}, {"state": "the surface after the step", "is": "a minimum", "lengths_Å": {"H160–Zr97": 2.0}, "bonded_neighbours_Å": {"Zr97": "H160 2.00, O110 2.06, O89 2.18, O86 2.19, O107 2.19, O95 2.20, O77 2.24", "Zr101": "O80 1.99, O95 2.07, O106 2.13, O112 2.15, O110 2.19, O90 2.24", "H160": "Zr97 2.00"}, "bader_charges_e": {"Zr97": 2.59, "Zr101": 2.64, "H160": -0.6}, "gap_eV": {"r²SCAN+rVV10": 2.79, "HSE06-D3(BJ)": 3.57}, "band_edges_from_the_vacuum_eV": {"r²SCAN+rVV10": {"highest_filled": -5.09, "lowest_empty": -2.29}, "HSE06-D3(BJ)": {"highest_filled": -5.47, "lowest_empty": -1.91}}, "dipole_e_Å": -0.12}, {"state": "the leaving gas", "is": "a molecule of C₆H₇N", "lengths_Å": {"H161–N147": 1.01}, "bonded_neighbours_Å": {"N147": "H154 1.01, H161 1.01, C148 1.39", "C149": "H155 1.08, C150 1.39, C148 1.40", "H161": "N147 1.01"}, "bader_charges_e": {"N147": -1.15, "C149": -0.02, "H161": 0.39}, "homo_lumo_gap_eV": {"r²SCAN+rVV10": 4.29, "HSE06-D3(BJ)": 5.05}}], "vibrations_at_its_top": {"method": "r²SCAN+rVV10, harmonic, with imaginary wavenumbers written as negative", "moving_atoms": "C6H8N", "zero_point_energy_less_the_reactants_eV": 0.13, "wavenumbers_per_cm": [3528, 3181, 3167, 3160, 3150, 3139, 1724, 1632, 1599, 1559, 1527, 1502, 1484, 1369, 1358, 1296, 1194, 1181, 1174, 1091, 1087, 1045, 1015, 999, 985, 905, 856, 837, 777, 768, 730, 635, 579, 561, 534, 475, 428, 292, 219, 129, 125, 95, 71, 45, -511]}, "positions_Å": {"the saddle": "O80 4.54 2.94 12.46; O90 2.47 3.77 13.72; O95 6.54 3.90 14.33; Zr97 7.70 2.03 14.39; Zr101 4.55 3.32 14.44; O106 4.12 5.36 14.97; O110 5.72 1.50 14.60; O112 3.29 1.73 15.17; N147 7.90 3.04 16.71; C148 6.86 3.60 17.42; C149 5.55 3.10 17.30; C150 4.49 3.70 17.97; C151 4.69 4.80 18.79; C152 5.99 5.27 18.96; C153 7.06 4.69 18.29; H154 8.81 3.32 17.06; H155 5.40 2.18 16.74; H156 3.49 3.28 17.85; H157 3.86 5.26 19.31; H158 6.18 6.10 19.63; H159 8.07 5.08 18.42; H160 7.68 0.88 16.04; H161 7.81 1.86 16.57", "the surface after the step": "O77 7.30 1.99 12.10; O80 4.51 2.87 12.46; O86 8.98 3.67 13.39; O89 8.12 0.05 13.73; O90 2.48 3.78 13.71; O95 6.51 3.94 14.10; Zr97 7.73 2.12 14.30; Zr101 4.56 3.33 14.40; O106 4.14 5.33 15.01; O107 9.78 1.61 14.89; O110 5.82 1.58 14.82; O112 3.32 1.74 15.13; H160 8.29 3.33 15.78"}}, {"sort": "the group's replacement by the co-reactant", "equation": "C₆H₆N* + H₂ → aniline + H* (path 2 of 2)", "reacting_bonds": {"where_the_path's_search_began": "at a Zr atom bonded to one N and six O, for the second molecule that was tried", "bonds_to_form": ["H161–N121", "H160–Zr99"], "bonds_to_break": ["H160–H161"], "bonds_free_to_break_or_stay": ["N121–Zr99"]}, "outcome": "One saddle was found on the path.", "values": [{"quantity": "barrier, from the bound molecule to the highest saddle", "eV": {"r²SCAN+rVV10": 0.84, "HSE06-D3(BJ)": 0.84, "optB88-vdW": 0.94, "rev-vdW-DF2": 0.87, "ωB97M-V": 1.02}, "agreement": "The slab's 5 methods with dispersion span 0.18 eV, or 21% of r²SCAN+rVV10's value."}, {"quantity": "energy of the highest saddle, from the reactants apart", "eV": {"r²SCAN+rVV10": 0.76, "HSE06-D3(BJ)": 0.74, "optB88-vdW": 0.83, "rev-vdW-DF2": 0.79, "ωB97M-V": 0.93}, "agreement": "The slab's 5 methods with dispersion agree on the sign, and span 0.19 eV, or 25% of r²SCAN+rVV10's value."}, {"quantity": "reaction energy with all the products on the surface, from the reactants apart", "eV": {"r²SCAN+rVV10": 0.54, "HSE06-D3(BJ)": 0.44, "optB88-vdW": 0.58, "rev-vdW-DF2": 0.56, "ωB97M-V": 0.54}, "agreement": "The slab's 5 methods with dispersion agree on the sign, and span 0.14 eV, or 26% of r²SCAN+rVV10's value."}, {"quantity": "reaction energy with the by-product in the gas, from the reactants apart", "eV": {"r²SCAN+rVV10": 1.78, "HSE06-D3(BJ)": 1.84, "optB88-vdW": 1.87, "rev-vdW-DF2": 1.64, "ωB97M-V": 1.8}, "agreement": "The slab's 5 methods with dispersion agree on the sign, and span 0.23 eV, or 13% of r²SCAN+rVV10's value."}, {"quantity": "desorption energy of the by-product, which includes the surface's relaxation afterwards, with no barrier searched for", "eV": {"r²SCAN+rVV10": 1.25, "HSE06-D3(BJ)": 1.4, "optB88-vdW": 1.29, "rev-vdW-DF2": 1.08, "ωB97M-V": 1.27}, "agreement": "The slab's 5 methods with dispersion agree on the sign, and span 0.32 eV, or 26% of r²SCAN+rVV10's value."}], "states": [{"state": "the saddle", "is": "a saddle", "energy_eV": 0.76, "lengths_Å": {"H161–N121": 1.3, "H160–Zr99": 2.26, "H160–H161": 1.0, "N121–Zr99": 2.43}, "angles_deg": {"H160–H161–N121": 161, "Zr99–N121–H161": 65, "H161–H160–Zr99": 75, "N121–Zr99–H160": 58}, "imaginary_wavenumber_per_cm": 888, "bonded_neighbours_Å": {"Zr99": "O111 2.05, O90 2.14, O106 2.17, O96 2.20, O87 2.21, O78 2.31, H161 2.23, H160 2.26, N121 2.43", "N121": "H128 1.01, H161 1.30, C122 1.38, Zr99 2.43", "H160": "H161 1.00, Zr99 2.26", "H161": "H160 1.00, N121 1.30, Zr99 2.23"}, "bader_charges_e": {"Zr99": 2.64, "N121": -1.25, "H160": -0.43, "H161": 0.33}, "gap_eV": {"r²SCAN+rVV10": 2.86, "HSE06-D3(BJ)": 3.63}, "dipole_e_Å": -0.07}, {"state": "the path's end", "is": "a minimum", "energy_eV": 0.54, "lengths_Å": {"H161–N121": 1.03, "H160–Zr99": 2.01, "H160–H161": 1.69, "N121–Zr99": 2.78}, "bonded_neighbours_Å": {"Zr99": "H160 2.01, O111 2.06, O90 2.13, O106 2.18, O96 2.19, O87 2.23, O78 2.34, N121 2.78", "N121": "H128 1.01, H161 1.03, C122 1.40, Zr99 2.78", "H160": "Zr99 2.01", "H161": "N121 1.03"}, "bader_charges_e": {"Zr99": 2.59, "N121": -1.21, "H160": -0.55, "H161": 0.44}, "gap_eV": {"r²SCAN+rVV10": 2.91, "HSE06-D3(BJ)": 3.68}, "dipole_e_Å": 0.0}, {"state": "the surface after the step", "is": "a minimum", "lengths_Å": {"H160–Zr99": 1.95}, "bonded_neighbours_Å": {"Zr99": "H160 1.95, O111 2.08, O90 2.12, O96 2.16, O106 2.17, O87 2.20, O78 2.34", "H160": "Zr99 1.95"}, "bader_charges_e": {"Zr99": 2.58, "H160": -0.59}, "gap_eV": {"r²SCAN+rVV10": 2.79, "HSE06-D3(BJ)": 3.56}, "band_edges_from_the_vacuum_eV": {"r²SCAN+rVV10": {"highest_filled": -5.2, "lowest_empty": -2.41}, "HSE06-D3(BJ)": {"highest_filled": -5.59, "lowest_empty": -2.02}}, "dipole_e_Å": -0.23}]}], "rates": {"about": "Rates are by transition-state theory, from each named method's energies on r²SCAN+rVV10's structures, with a value for each temperature. The spread is the range of the methods' logarithms. rev-vdW-DF2 and optB88-vdW are close kin, so their agreement shows little. Gases are ideal, with their translation, rigid rotation, symmetry number and spin. Calculated vibrations are r²SCAN+rVV10's harmonic ones, of the whole molecule and of the surface's light atoms that it engages. A small imaginary one counts as real, and any under 50 cm⁻¹ is raised to that. Estimated vibrations come from a rule of ours, which turns a gas's rigid motions into soft vibrations and is fitted to calculated ones, so their prefactors are only typical ones. On 919 calculated states, most of them outside that fit, it misses the free energy's thermal part by 12% on average (about 13-fold in a rate at 280 °C), and by far more with bulky ligands, so it's shifted to match a like calculated state where there is one. Every site is taken to cover 0.2 nm², to match the calculated one, to ignore its neighbours and to trap each molecule that strikes it while it's empty. Desorption follows from that by detailed balance. “At once” marks a constant over kT/h, about 10¹³ s⁻¹, where this theory fails and no spread is given. A reaction's rate is how fast an unreacted site is converted for good, if that were its only reaction. A layer's group that leaves as a molecule counts as lost only once it's in the gas. The rate includes the wait for a molecule, so it can't exceed the collisions, and methods that all reach that limit may still differ on the barrier. Tunnelling, other conformers and a weakly bound molecule's free gliding are left out, so the spread isn't the whole error. These are single steps on an ideal face, and not rates of growth.", "celsius": [150, 250, 350, 450], "gas_pressure_Pa": 10, "log10_collisions_with_a_site_per_second": [5.3, 5.2, 5.2, 5.1], "the_whole_molecule": {"vibrations": "calculated", "entropy_of_adsorption_J_per_mol_K_at_250_C_and_1_bar": -77, "desorption": {"log10_rate_constant_per_second": {"r²SCAN+rVV10": ["at once", "at once", 13.1, 13.0], "rev-vdW-DF2": ["at once", "at once", 13.1, 13.0], "optB88-vdW": [12.8, 12.8, 12.9, 12.9], "HSE06-D3(BJ)": [12.8, 12.8, 12.9, 12.9], "ωB97M-V": [12.9, 12.9, 12.9, 12.9], "spread": [null, null, 0.2, 0.1]}}, "log10_share_of_sites_taken_if_it_did_not_react": {"r²SCAN+rVV10": [-7.9, -7.9, -7.9, -7.9], "rev-vdW-DF2": [-7.8, -7.9, -7.9, -7.9], "optB88-vdW": [-7.5, -7.6, -7.7, -7.7], "HSE06-D3(BJ)": [-7.5, -7.6, -7.7, -7.7], "ωB97M-V": [-7.7, -7.7, -7.8, -7.8], "spread": [0.4, 0.3, 0.2, 0.2]}}, "reactions": [{"equation": "C₆H₆N* + H₂ → aniline + H* (path 1 of 2)", "vibrations": "calculated", "over_its_transition_state_from_the_bound_molecule": {"log10_prefactor_per_second_at_250_C": 10.4, "arrhenius_activation_energy_eV_at_250_C": {"r²SCAN+rVV10": 1.05, "rev-vdW-DF2": 1.1, "optB88-vdW": 1.16, "HSE06-D3(BJ)": 1.04, "ωB97M-V": 1.16}, "log10_rate_constant_per_second": {"r²SCAN+rVV10": [-2.2, 0.2, 1.9, 3.0], "rev-vdW-DF2": [-2.7, -0.2, 1.5, 2.7], "optB88-vdW": [-3.5, -0.8, 1.0, 2.3], "HSE06-D3(BJ)": [-2.1, 0.3, 1.9, 3.1], "ωB97M-V": [-3.5, -0.8, 1.0, 2.2], "spread": [1.4, 1.1, 0.9, 0.9]}}, "log10_reverse_rate_constant_per_second": {"r²SCAN+rVV10": ["at once", "at once", 13.0, 12.9], "rev-vdW-DF2": ["at once", 13.0, 12.9, 12.9], "optB88-vdW": [12.8, 12.8, 12.7, 12.7], "HSE06-D3(BJ)": [12.5, 12.5, 12.5, 12.6], "ωB97M-V": [11.9, 12.0, 12.1, 12.2], "spread": [null, null, 0.9, 0.7]}, "desorption_of_its_by_product": {"log10_prefactor_per_second_at_250_C": 17.8, "arrhenius_activation_energy_eV_at_250_C": {"r²SCAN+rVV10": 0.61, "optB88-vdW": 0.67, "HSE06-D3(BJ)": 0.76, "ωB97M-V": 0.64}, "log10_rate_constant_per_second": {"r²SCAN+rVV10": [10.5, 11.9, 12.8, "at once"], "rev-vdW-DF2": [12.5, "at once", "at once", "at once"], "optB88-vdW": [9.8, 11.3, 12.4, 13.1], "HSE06-D3(BJ)": [8.7, 10.5, 11.6, 12.5], "ωB97M-V": [10.1, 11.6, 12.6, "at once"], "spread": [3.8, null, null, null]}}, "log10_chance_that_a_colliding_molecule_reacts_before_it_leaves": {"r²SCAN+rVV10": [-18.0, -14.1, -11.6, -10.1], "rev-vdW-DF2": [-16.5, -13.4, -11.6, -10.3], "optB88-vdW": [-19.3, -15.1, -12.4, -10.7], "HSE06-D3(BJ)": [-18.6, -14.6, -11.9, -10.1], "ωB97M-V": [-18.2, -14.3, -12.1, -10.7], "spread": [2.8, 1.7, 0.8, 0.6]}, "log10_rate_per_site_per_second_if_it_were_the_only_reaction": {"r²SCAN+rVV10": [-12.7, -8.9, -6.4, -5.0], "rev-vdW-DF2": [-11.2, -8.2, -6.4, -5.2], "optB88-vdW": [-14.0, -9.9, -7.2, -5.6], "HSE06-D3(BJ)": [-13.4, -9.4, -6.7, -5.0], "ωB97M-V": [-13.0, -9.1, -6.9, -5.6], "spread": [2.8, 1.7, 0.8, 0.6]}}, {"equation": "C₆H₆N* + H₂ → aniline + H* (path 2 of 2)", "vibrations": "calculated and estimated", "over_its_transition_state_from_the_bound_molecule": {"log10_prefactor_per_second_at_250_C": 10.3, "log10_rate_constant_per_second": {"r²SCAN+rVV10": [0.8, 2.7, 3.9, 4.8], "rev-vdW-DF2": [0.4, 2.3, 3.6, 4.5], "optB88-vdW": [-0.4, 1.6, 3.0, 4.0], "HSE06-D3(BJ)": [0.7, 2.6, 3.8, 4.7], "ωB97M-V": [-1.4, 0.9, 2.4, 3.5], "spread": [2.2, 1.8, 1.5, 1.3]}}, "log10_rate_per_site_per_second_if_it_were_the_only_reaction": {"r²SCAN+rVV10": [-14.1, -9.9, -7.1, -5.1], "rev-vdW-DF2": [-12.3, -8.5, -5.9, -4.2], "optB88-vdW": [-15.1, -10.7, -7.8, -5.7], "HSE06-D3(BJ)": [-14.7, -10.4, -7.6, -5.5], "ωB97M-V": [-14.3, -10.1, -7.3, -5.3], "spread": [2.8, 2.2, 1.9, 1.5]}}]}, "notes_on_the_results": {"doubts": ["Every OH bridges two Zr, whereas half of those on the like face of HfO₂ are terminal, so the two differ in their sites as well as their cation."]}, "run_times": ["r²SCAN+rVV10 relaxation, with the learned potential PET-MAD choosing the steps, 7 runs (147 to 161 atoms): 69 to 177 s each on 16 vCPUs (AMD EPYC, Intel Xeon).", "r²SCAN+rVV10 single point, with a search for lower electronic states, 13 runs (147 to 161 atoms): 190 to 313 s each on 16 vCPUs (AMD EPYC).", "r²SCAN+rVV10 relaxation of a molecule in the DFT code, with the learned potential PET-MAD choosing the steps, 3 runs (2 to 14 atoms): 13 to 92 s each on 8 vCPUs (AMD EPYC, Intel Xeon).", "r²SCAN+rVV10 single point of a molecule in the DFT code, with a search for lower electronic states, 3 runs (2 to 14 atoms): 18 to 84 s each on 8 vCPUs (AMD EPYC, Intel Xeon).", "search for the step's paths with the learned potential PET-MAD and D3(BJ) (161 atoms): 5,849 s on 32 vCPUs (AMD EPYC).", "r²SCAN+rVV10 search for saddles and their ends in the DFT code, with the learned potential PET-MAD choosing the steps, 2 runs (161 atoms): 642 to 837 s each on 16 vCPUs (AMD EPYC).", "anneals by molecular dynamics, and relaxations with a learned potential, and not DFT, 2 runs (147 atoms): 23 to 69 s each on one shared H100.", "rev-vdW-DF2 single point of a molecule in the DFT code, with a search for lower electronic states, 3 runs (2 to 14 atoms): 10 to 39 s each on 8 vCPUs (AMD EPYC, Intel Xeon).", "optB88-vdW single point of a molecule in the DFT code, with a search for lower electronic states, 3 runs (2 to 14 atoms): 10 to 38 s each on 8 vCPUs (AMD EPYC, Intel Xeon).", "HSE06-D3(BJ) single point of a molecule in the DFT code, with a search for lower electronic states, 3 runs (2 to 14 atoms): 9 to 74 s each on 8 vCPUs (AMD EPYC, Intel Xeon).", "ωB97M-V single point of a molecule in the DFT code, with a search for lower electronic states, 3 runs (2 to 14 atoms): 25 to 203 s each on 8 vCPUs (AMD EPYC, Intel Xeon).", "rev-vdW-DF2 single point, with a search for lower electronic states (159 atoms): 77 s on 16 vCPUs (AMD EPYC).", "optB88-vdW single point, with a search for lower electronic states (159 atoms): 72 s on 16 vCPUs (AMD EPYC).", "HSE06-D3(BJ) single point, with a search for lower electronic states (159 atoms): 29 s on one H200.", "ωB97M-V single point, with a search for lower electronic states (159 atoms): 40 s on one H200.", "rev-vdW-DF2 single points on 4 structures in the DFT code, with a search for lower electronic states, 2 runs (161 atoms): 245 to 284 s each on 16 vCPUs (AMD EPYC).", "optB88-vdW single points on 4 structures in the DFT code, with a search for lower electronic states, 2 runs (161 atoms): 314 to 393 s each on 16 vCPUs (AMD EPYC).", "HSE06-D3(BJ) single points on 4 structures in the DFT code, with a search for lower electronic states, 2 runs (161 atoms): 71 to 82 s each on one H200.", "ωB97M-V single points on 4 structures in the DFT code, with a search for lower electronic states, 2 runs (161 atoms): 179 to 192 s each on one H200.", "r²SCAN+rVV10 force constants by finite differences in the DFT code, 10 runs (147 to 161 atoms): 138 to 1,471 s each on 16 vCPUs (AMD EPYC, Intel Xeon).", "r²SCAN+rVV10 force constants by finite differences in the DFT code, 2 runs (2 to 14 atoms): 25 to 789 s each on 8 vCPUs (AMD EPYC, Intel Xeon)."]}